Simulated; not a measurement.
{"property": "adsorption energy", "adsorbate": "SiH3(NsBu2)", "adsorbate_name": "(di-sec-butylamino)silane", "adsorbate_formula": "C8H21NSi", "surface": "bare Cu(111)", "series": ["Adsorption of the monoaminosilanes on bare Cu(111), changing the amino group", "Adsorption of SiH3(NsBu2) on the metals, nitrides and oxides that meet in selective deposition, changing the surface"], "definition": "The energy of the slab with one adsorbate, less those of the relaxed clean slab and the free adsorbate, so that a negative one means binding. It has no zero-point, thermal or spin–orbit term.", "method": "Plane-wave PAW DFT, with a dipole correction and Gaussian smearing of 0.2 eV, extrapolated to none. r²SCAN+rVV10 relaxed the slabs at a cutoff of 570 eV with a shifted 2×2 mesh, and their energies are single points with a shifted 4×4 mesh. rev-vdW-DF2 and vdW-DF2 each relaxed the lowest structure and its references again, with no search of its own (so a looser form may be lower in it) and with the slab scaled to its own lattice, at 510 eV (570 for vdW-DF2). The free adsorbate is in a box, at Γ with 0.01 eV of smearing, relaxed from a conformer that the learned potential OrbMol chose. The DFT code's cutoffs are the middle of a smooth edge, and its single points have its search for lower electronic states. The slab's runs have no spin.", "slab": "The slab was cut from the bulk crystal, with 4 atomic layers. The lowest 2 are held at the bulk's places. Its cell has 64 Cu, and one adsorbate on one side, which is 1.14 per nm².", "search": "The learned potential PET-MAD with D3 and another learned potential proposed poses from 240 starts and 48 further moves. DFT took a few steps in 10 trials, and went on to relax 3. The search was for the whole molecule, and didn't look for its reactions, whose products may lie much lower. Starts were put in contact, so a barrier may lie between the gas and a structure here.", "known_errors": "Against 16 measured energies of NH₃ and small organic molecules on Cu, Ag, Au and Pt, r²SCAN+rVV10 failed our check. It missed them by 0.22 eV on average (31% of their mean), always binding too strongly, and changes between like cases by 0.22 eV (42%). The other methods' errors in the energies were 11% in rev-vdW-DF2, 34% in vdW-DF2 and 55% in RPBE (4 cases). None of those adsorbates had Si. Against the RPA on its own structures, on Cu, Ru, Mo and TiN, r²SCAN+rVV10 bound molecules more strongly by 0.42 eV on average (44%, in 38 cases), and atoms and radicals by 0.45 eV (12%, in 17). rev-vdW-DF2 did so by 21% and 13%. In 70 random cases, two searches that were at least as thorough as this one differed by over 0.05 eV in five (by up to 1.2 eV, or about 50%), and in a sixth only one of them found a minimum with the molecule whole. So a lower structure is missed in a few per cent or more. In 25 cases, 1.3 to 2 times the area moved the energy by 0.02 eV on average (1%), and 0.19 at most. On ten metallic faces two more held layers moved CO's and O's energies by 0.06 eV on average (2%), and by 0.13 at most.", "adsorption_energy_eV": {"r²SCAN+rVV10": -1.43, "rev-vdW-DF2": -0.98, "vdW-DF2": -0.67}, "agreement": "The 3 functionals agree on the sign. They span 0.76 eV, or 53% of r²SCAN+rVV10's value.", "log10_of_the_desorption_rate_per_s": {"about": "Only an estimate, which takes the binding energy for the barrier. Its prefactor of 1e16 per second is assumed, and could be off by two or three powers of ten. Each 0.1 eV of error in the energy is about another, and r²SCAN+rVV10 mostly binds too strongly, so the true rate is probably higher, and may lie outside the range. A reaction may come first.", "150 °C": {"r²SCAN+rVV10": -1, "range_over_the_functionals": [-1, 8]}, "300 °C": {"r²SCAN+rVV10": 3, "range_over_the_functionals": [3, 10]}}, "in_r²SCAN+rVV10": {"geometry": {"about": "A bond here is a distance within 0.4 Å of the sum of two covalent radii, or 0.3 Å with H.", "binding": "Its Si is bonded to 2 Cu of the surface; 2 of its H are each bonded to 1 Cu of the surface.", "bonds_to_the_surface": {"adsorbate Si (which had bonds to 3 H and 1 N) to surface Cu": {"ang": [2.35, 2.37], "bond_index_ICOBI": [0.23, 0.22]}, "adsorbate H (which had bonds to 1 Si) to surface Cu": {"ang": [1.61, 1.62], "bond_index_ICOBI": [0.12, 0.12]}}, "height_of_its_lowest_Si_over_the_outermost_Cu_ang": 2.04, "its_most_changed_bonds_free_and_adsorbed_ang": {"Si–H": [[1.485, 1.67], [1.483, 1.656], [1.495, 1.493]], "Si–N": [[1.719, 1.75]], "C–N": [[1.472, 1.488], [1.476, 1.482]]}, "largest_move_in_the_slab_but_for_H_ang": {"Cu": 0.08}, "shortest_distance_to_its_periodic_images_ang": 2.86}, "parts_of_the_energy_eV": {"straining_the_slab": 0.06, "straining_the_adsorbate": 1.3, "between_its_periodic_images_without_the_slab": -0.07, "joining_the_two_in_those_shapes": -2.72}, "rVV10's_term_within_the_whole_eV": -0.86, "bader_charges_e": {"net_on_the_adsorbate's_atoms": -0.1, "at_its_closest_bonds_before_and_after": {"adsorbate Si (which had bonds to 3 H and 1 N)": [2.9, 2.48], "adsorbate H (which had bonds to 1 Si)": [-0.7, -0.54], "surface Cu": [-0.03, -0.01]}}, "dipole_of_the_free_adsorbate_debye": 1.35, "work_function_clean_and_covered_eV": [4.93, 3.68], "d_band_centre_of_the_clean_site_from_the_fermi_level_eV": {"Cu": -2.61}, "other_relaxed_structures": [{"binding": "Its Si is bonded to 2 Cu of the surface; 2 of its H are each bonded to 1 Cu of the surface.", "closest_bonds": ["adsorbate Si (which had bonds to 3 H and 1 N) to surface Cu, 2.37 Å", "adsorbate H (which had bonds to 1 Si) to surface Cu, 1.61 Å"], "energy_from_the_same_zero_eV": -1.34}, {"binding": "No atom of it is within bonding distance of the surface, and it has no ordinary hydrogen bond.", "energy_from_the_same_zero_eV": -1.02}], "structure": {"about": "In Å, from the slab's nearest atom, with z along the outward normal.", "cell_ang": [[10.07, 0.0, 0.0], [-5.035, 8.721, 0.0], [0.0, 0.0, 27.0]], "adsorbate": ["Si -0.52 -1.15 1.98", "H -1.57 -0.57 2.87", "H 0.18 0.31 1.57", "H -1.35 -2.54 1.60", "C 4.51 -0.77 3.35", "C 3.32 -1.70 3.20", "C 1.98 -0.97 3.18", "C 1.70 -0.21 4.48", "N 0.85 -1.85 2.81", "C 0.66 -3.03 3.70", "C -0.67 -3.02 4.44", "C 0.89 -4.33 2.93", "C 0.87 -5.60 3.77", "H 4.57 -0.33 4.35", "H 4.46 0.05 2.62", "H 5.45 -1.30 3.16", "H 3.40 -2.25 2.24", "H 3.34 -2.47 3.98", "H 2.05 -0.22 2.38", "H 2.49 0.51 4.69", "H 1.65 -0.90 5.34", "H 0.75 0.32 4.42", "H 1.45 -2.97 4.46", "H -1.51 -3.20 3.77", "H -0.83 -2.07 4.95", "H -0.68 -3.81 5.20", "H 1.85 -4.25 2.40", "H 0.12 -4.41 2.15", "H -0.12 -5.81 4.18", "H 1.58 -5.53 4.60", "H 1.16 -6.46 3.16"], "nearest_atoms_of_the_slab": ["Cu 0.00 0.00 0.00", "Cu -1.29 -2.23 0.01", "Cu 0.00 -4.43 -0.09", "Cu 3.77 -2.22 -0.07", "Cu 2.54 -0.02 -0.10", "Cu 2.52 -4.40 -0.08", "Cu 1.26 2.16 -0.07", "Cu 5.03 -0.03 -0.07", "Cu -2.54 -4.41 -0.07", "Cu -1.28 2.17 -0.07", "Cu 1.28 -2.23 -0.02", "Cu -3.81 -2.22 -0.07", "Cu -2.56 -0.02 -0.08", "Cu 1.25 -6.59 -0.08", "Cu -1.27 -6.58 -0.07", "Cu 5.03 -4.39 -0.06", "Cu 1.26 0.68 -2.09", "Cu -1.25 -3.67 -2.08"]}}, "as_the_other_functionals_relaxed_it": {"rev-vdW-DF2": {"lattice_longer_by_percent": 1.3, "bond_from_its_Si_to_Cu_ang": 2.41}, "vdW-DF2": {"lattice_longer_by_percent": 5.4, "binding": "No atom of it is within bonding distance of the surface, and it has no ordinary hydrogen bond.", "distance_from_its_H_to_Cu_ang": 2.7}}, "orbital_levels_from_the_vacuum_eV": {"about": "An empty level within 1.2 eV of the vacuum is left out.", "r²SCAN+rVV10": {"free_adsorbate": {"highest_filled": -5.19}}}, "runs_below": "They are those on the slab with its adsorbate, and any that ran out of memory. The references' had like inputs, and are left out with their warnings. The first steps were stopped after six on purpose, which the DFT code can call a failure.", "run_times": ["relaxations with a learned potential, and not DFT (95 atoms): 49 s on one shared H100.", "search for poses with the learned potential PET-MAD-S 1.6.0 and D3 (95 atoms): 1,229 s on 16 vCPUs (Intel Xeon).", "r²SCAN+rVV10 first steps from several poses in the DFT code, 3 runs (95 atoms): 502 to 1,307 s each on 8 vCPUs (AMD EPYC, Intel Xeon).", "r²SCAN+rVV10 relaxation, 3 runs (95 atoms): 118 to 620 s each on 8 vCPUs (AMD EPYC).", "r²SCAN+rVV10 single point, 3 runs (95 atoms): 301 to 589 s each on 16 vCPUs (AMD EPYC).", "rev-vdW-DF2 relaxation (95 atoms): 160 s on 8 vCPUs (AMD EPYC).", "rev-vdW-DF2 single point (95 atoms): 100 s on 16 vCPUs (AMD EPYC).", "vdW-DF2 relaxation (95 atoms): 414 s on 8 vCPUs (AMD EPYC).", "vdW-DF2 single point (95 atoms): 138 s on 16 vCPUs (AMD EPYC)."]}